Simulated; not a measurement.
{"formula": "TiNbFeCo", "space_group": "F-43m", "property": "Bader charges", "method": {"name": "r²SCAN, with Bader's analysis of the density", "program": "our DFT code", "known_error": "In our tests on over 100 crystals, our DFT code's and VASP's mean charges of an element differed by 0.01 e in the median, and by about 0.3 e at most, in perchlorates, where our DFT code's match a calculation with all the electrons."}, "notes": ["A Bader charge is not an oxidation state: in a salt it's usually smaller, and in an alloy it also counts how the atoms share the space.", "Our own script averages the atoms' charges, and gives any maximum of the density on a bond between two like atoms of a non-metal or metalloid to those atoms.", "Electrons between the atoms, as in an electride, count as an atom's unless the density has a maximum there.", "The remaining notes are on the crystal's structure and ground state.", "r²SCAN puts the magnetic metals Cr, Fe and Co too low in energy beside many of their compounds, so one that has been made can seem unstable, most of all where that element is among its competing phases.", "r²SCAN can give a metal moments that are too large, or that the real one lacks, and can choose the wrong order."], "structure": {"cell": {"a": 6.063}, "sites": [["Ti", "4a", 0, 0, 0], ["Nb", "4b", 0.5, 0.5, 0.5], ["Fe", "4c", 0.25, 0.25, 0.25], ["Co", "4d", 0.75, 0.75, 0.75]], "relaxed_in": "r²SCAN", "starting_structure": "a calculated one from the Alexandria database"}, "values": {"mean_charges_e": {"Ti": 1.32, "Nb": 0.77, "Fe": -1.05, "Co": -1.04}, "mean_basin_volumes_Å3": {"Ti": 9.9, "Nb": 14.7, "Fe": 15.7, "Co": 15.4}}, "ground_state": {"method": "r²SCAN", "program": "our DFT code", "energy_above_hull_meV_per_atom": 63, "magnetic_order": "ferromagnetic"}, "run_times": {"this_property": ["Our DFT code, r²SCAN single point with Bader charges (4 atoms, 16×16×16 k-mesh, spin-polarised): 33 s on 4 vCPUs (AMD EPYC)."]}}